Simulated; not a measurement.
{"formula": "Tl2GeF6", "space_group": "P-3m1", "property": "effective masses", "method": {"name": "r²SCAN without spin–orbit coupling or phonons, as the bare bands' conductivity masses, averaged over each edge's carriers at 300 K", "program": "The DFT code and BoltzTraP2 26.3.1", "known_error": "Without spin–orbit coupling, masses in compounds of Tl, Pb, Bi, Po or At can be far off, and in our tests on two lead chalcogenides were about four times the measured ones or more."}, "notes": ["A carrier's mass is the harmonic mean over directions.", "The distance to the next band is the least at one k-point, among the states within 0.1 eV of the edge.", "Spin–orbit coupling on its heavy atoms can change the masses markedly.", "Coordinates of k are in the reciprocal axes of the conventional cell.", "The remaining notes are on the crystal's structure and ground state.", "Without spin–orbit coupling, the gap in r²SCAN of a halide of Tl or Pb is typically about 10% too narrow.", "With spin–orbit coupling a gap in r²SCAN is usually too narrow, so it needn't be nearer the real one than the gap without."], "structure": {"cell": {"a": 5.843, "c": 4.83}, "sites": [["Tl", "2d", "1/3", "2/3", 0.3003], ["Ge", "1a", 0, 0, 0], ["F", "6i", 0.1476, 0.8524, 0.7889]], "relaxed_in": "r²SCAN", "starting_structure": "a calculated one from the Materials Project"}, "values": {"electron_mass_mₑ": 0.56, "electron_masses_by_direction_mₑ": {"in the ab plane": 0.51, "along c": 0.69}, "electron_density_of_states_mass_mₑ": 0.88, "effective_density_of_conduction_states_at_300_K_per_cm3": 2.1e+19, "conduction_bottom_at": "K", "distance_to_the_next_conduction_band_eV": 1.68, "hole_mass_mₑ": 2.2, "hole_masses_by_direction_mₑ": {"in the ab plane": 1.7, "along c": 6.5}, "hole_density_of_states_mass_mₑ": 13, "effective_density_of_valence_states_at_300_K_per_cm3": 1.2e+21, "valence_top_at": "near k = (0.03, 0.44, 0.22)", "distance_to_the_next_valence_band_eV": 0.0}, "ground_state": {"method": "r²SCAN", "program": "dft", "energy_above_hull_meV_per_atom": 0, "magnetic_order": "none"}, "run_times": {"this_property": ["r²SCAN single point with band energies, 2 runs (9 atoms, 80 k-points): 7 s (bands at 1 k-point) and 12 s (bands at 53 k-points) on 4 vCPUs (Intel Xeon).", "r²SCAN single point with band energies, 4 runs (9 atoms, 80 k-points): from 5 s (bands at 263 k-points) to 11 s (bands at 320 k-points) on 16 vCPUs (Intel Xeon), summing to 31 s.", "BoltzTraP2, band interpolation and Boltzmann transport (9 atoms, 3 bands, 541 irreducible k-points): 7 s on 4 vCPUs (AMD EPYC).", "Together these used 10 vCPU-minutes."]}}